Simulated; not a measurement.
{"step": "Rh(CH2CHCH2)(CO)2* → Rh(CH2CHCH2)(CO)* + CO*", "face": "Rh(111)", "about": "Part of a network of reactions for the thermal atomic layer deposition of Rh on itself. The slab was cut from the crystal at rev-vdW-DF2's lattice (a = 3.811 Å), and is 6.6 Å thick, with its lowest 50% of atoms held. In rev-vdW-DF2's tests of this slab with Cl, CO and an adatom, a finer k-mesh than the energies' moved an energy of adsorption by up to 0.01 eV (0.6%), a wider cell (where the site was the same) by 0.04 eV (2.1%), and more held layers by 0.06 eV (3.0%), where the percentages are of those energies' mean size. The clean slab has no moment in rev-vdW-DF2, but r²SCAN+rVV10 has a magnetic state that is 3 meV an atom lower, which isn't used.", "method": "Plane-wave PAW DFT in our DFT code. rev-vdW-DF2 made the structures and vibrations, from starts that learned potentials proposed, and r²SCAN+rVV10, optB88-vdW and RPBE are single points on those structures. optB88-vdW is close kin to rev-vdW-DF2, so their agreement shows little, and RPBE has no dispersion, so it binds large fragments too weakly. A star marks what is adsorbed. Each fragment is alone in its cell on a clean face, where a film that grows is crowded and rough. Energies are electronic, with no zero-point energy unless they say so. The slab is Rh64, with its lowest 32 atoms held, in a cell of 1.01 nm² by 25 Å, with a dipole correction. Its k-mesh is 2×2 shifted for structures and 3×3 shifted for energies, which are extrapolated from a Gaussian smearing of 0.2 eV. Each energy had a search for lower electronic states. rev-vdW-DF2's also tested for a magnet, and the other methods have spin only where it found one. Wavenumbers are with the slab held still, so by the reduced mass the stretch of a bond to one of its atoms is too low, by up to about half where that atom is much the lighter. Reactants and products are each at their lowest found, and apart, from runs that aren't among those timed here. For a metal complex that any cycle doses, a whole silane, H2, O2, O3 and N2O, that is only among the forms in which it lands from the gas. Free molecules and solids were relaxed in rev-vdW-DF2 too, in cells and meshes of their own, and each method has one cutoff for them and the slab. Atoms count as bonded within 1.22 times the sum of their covalent radii plus 0.1 Å, and hollows of different stacking aren't told apart.", "search": "The learned potential PET-MAD began 18 scans and 40 guesses with the bonds half made, and refined the lowest, which it also tried at 24 other places. Another learned potential climbed from 32 copies of the lowest tops. DFT tried 4 of the lowest paths, and a lower one may exist. Moves between sites and conformers are taken to be faster than the step. One calculator jumped between all these structures, which is the likely cause of any warning on its trajectory's energy.", "known_errors": ["Against 15 barriers of small molecules on Ru, Rh, Ir and NiAl, derived from measurements (three are those of functionals that match molecular beams, one of them RPBE), the mean absolute error was 0.41 eV (46% of the mean size) in rev-vdW-DF2, 0.50 (55%) in r²SCAN+rVV10, 0.35 (39%) in optB88-vdW and 0.16 (18%) in RPBE. On average rev-vdW-DF2 put the 7 from the gas 0.56 eV (77%) too low, the 5 splittings on the surface 0.29 eV (31%) too low and the 3 recombinations 0.28 eV (22%) too high. In rev-vdW-DF2, 29 differences between them of over 0.2 eV (0.87 on average) were 58% off, and 86% had the right sign. So rev-vdW-DF2 missed our pass mark (0.2 eV and 25%, with differences under 50% off and 85% right in sign). RPBE met it. Trends between faces are barely tested. No measured case had a halogen, a precursor or a large ligand, or was on Mo or a silicide.", "In all 26 whole reactions that were checked against tabulated enthalpies (of metal halides, carbonyls and RuO₄), all four methods put the way from the gaseous precursor to the film too far uphill, by a mean 1.6 to 1.9 eV a molecule (47% to 57% of the mean size). Their spread doesn't show this error, and how it's shared among the steps is unknown.", "A random 162 steps were searched again on PET-MAD alone, about three times as hard and from another seed. In rev-vdW-DF2 its top was over 0.1 eV lower (about 14% of a typical barrier) in 24, and that much higher in 11. Only 10 of the lower ones were converged saddles that lead to the products, and those were at most 0.5 eV lower.", "As a test of the program alone, VASP made r²SCAN+rVV10 single points on the same structures for 1099 steps of smaller fragments without spin. Its barriers differed from our DFT code's by a mean 0.004 eV (0.6% of their mean size), and by at most 0.03."], "outcome": "The top is a saddle that was converged on DFT's forces, with a negative curvature along its mode. DFT relaxations from its two sides gave the structures before and after it. Those could stop at 0.05 eV/Å, so either may be a shelf and no true minimum.", "top_above_the_reactants_eV": {"rev-vdW-DF2": 0.25, "r²SCAN+rVV10": 0.24, "optB88-vdW": 0.26, "RPBE": 0.22, "range": "0.04 eV, 16% of their mean size (0.02 eV without RPBE)"}, "top_above_the_free_molecule_eV": {"rev-vdW-DF2": -3.01, "r²SCAN+rVV10": -3.54, "optB88-vdW": -2.99, "RPBE": -1.41, "range": "2.13 eV, 78% of their mean size (0.55 eV without RPBE)", "signs": "agree"}, "reaction_energy_eV": {"rev-vdW-DF2": -0.11, "r²SCAN+rVV10": -0.1, "optB88-vdW": -0.07, "RPBE": -0.14, "range": "0.07 eV, 67% of their mean size (0.04 eV without RPBE)", "signs": "agree"}, "rates": {"about": "By transition-state theory, at kT/h over the highest in free energy of the top and the two sides, with no tunnelling, diffusion or count of equivalent paths. Where two fragments meet, a constant is per site, and is to be multiplied by both coverages. The adsorbate's atoms vibrate harmonically on a rigid slab, with imaginary modes and those under 50 cm⁻¹ raised to that, which understates the entropy of what is loosely bound.", "°C": [200, 300, 400], "forward": {"rev-vdW-DF2_zero_point_change_to_the_top_eV": -0.03, "rev-vdW-DF2_prefactor_over_the_top_at_300_°C_per_s": "1.4e+13", "log10_rate_constant_per_s": {"rev-vdW-DF2": [10.7, 11.1, 11.5], "r²SCAN+rVV10": [10.8, 11.3, 11.6], "optB88-vdW": [10.6, 11.1, 11.4], "RPBE": [11.1, 11.5, 11.7], "range": [0.5, 0.4, 0.3], "range_without_RPBE": [0.2, 0.2, 0.2]}}, "backward": {"rev-vdW-DF2_zero_point_change_to_the_top_eV": 0.0, "rev-vdW-DF2_prefactor_over_the_top_at_300_°C_per_s": "8.3e+12", "log10_rate_constant_per_s": {"rev-vdW-DF2": [9.0, 9.7, 10.2], "r²SCAN+rVV10": [9.2, 9.9, 10.4], "optB88-vdW": [9.4, 10.0, 10.5], "RPBE": [9.0, 9.7, 10.2], "range": [0.4, 0.3, 0.3], "range_without_RPBE": [0.4, 0.3, 0.3]}}, "from_the_gas": {"about": "Of an ideal gas that is trapped at every collision, and then either leaves or takes this step, on 15 sites a nm².", "collisions_per_site_and_s_at_10_Pa": [5700.0, 5200.0, 4800.0], "log10_chance_per_collision": {"rev-vdW-DF2": [0.0, 0.0, 0.0], "r²SCAN+rVV10": [0.0, 0.0, 0.0], "optB88-vdW": [0.0, 0.0, 0.0], "RPBE": [0.0, 0.0, 0.0], "range": [0.0, 0.0, 0.0], "range_without_RPBE": [0.0, 0.0, 0.0]}}}, "in_rev-vdW-DF2": {"apart": {"Rh(CH2CHCH2)(CO)2*": "Rh to 3 Rh; C to 1 Rh (×2)", "Rh(CH2CHCH2)(CO)*": "Rh to 3 Rh; C to 1 Rh", "CO*": "C to 3 Rh"}, "along_the_path": {"before": {"eV_against_the_top_on_the_structures_mesh": -0.15, "parting_Rh1–C10_Å": 2.1, "bonded": "Rh to 3 Rh; C to 1 Rh (×2)"}, "top": {"eV_against_the_top_on_the_structures_mesh": 0.0, "parting_Rh1–C10_Å": 2.76, "bonded": "Rh to 3 Rh; C to 1 Rh (×2)"}, "after": {"eV_against_the_top_on_the_structures_mesh": -0.23, "parting_Rh1–C10_Å": 3.34, "bonded": "Rh to 3 Rh; C to 3 Rh; C to 1 Rh"}}, "at_the_top": {"bonds_to_the_slab_Å": {"Rh1–Rh(s)": [2.54, 2.69, 2.73], "C10–Rh(s)": [1.86], "C12–Rh(s)": [1.97]}, "own_bonds_Å": {"Rh1–C2": 2.17, "Rh1–C5": 2.14, "C2–C5": 1.42, "Rh1–C7": 2.16, "C5–C7": 1.42, "C10–O11": 1.17, "Rh1–C12": 2.0, "C12–O13": 1.18}, "bader_charge_e": -0.16, "bader_charges_e": {"Rh1": 0.34, "C2": -0.09, "C5": -0.05, "C7": -0.12, "C10": 0.86, "O11": -1.11, "C12": 0.83, "O13": -1.1}, "work_function_eV": {"clean": 5.43, "with_it": 4.92}, "d_band_centre_of_the_bonded_atoms_when_clean_eV": -1.77, "largest_move_of_a_slab_atom_Å": 0.2, "wavenumbers_cm-1": "134i 40 49 54 61 78 107 109 158 209 218 348 349 353 382 415 425 430 450 497 699 751 891 904 929 956 1003 1187 1208 1374 1448 1473 1799 1891 3002 3008 3058 3107 3118", "structure_Å": "Rh1 0.00 0.00 2.20; C2 -1.81 0.27 3.36; H3 -2.53 -0.38 2.85; H4 -2.15 1.29 3.55; C5 -0.79 -0.29 4.16; H6 -0.29 0.32 4.93; C7 -0.21 -1.51 3.73; H8 -0.82 -2.25 3.21; H9 0.70 -1.89 4.21; C10 2.59 -0.89 1.83; O11 3.06 -1.02 2.89; C12 0.35 1.97 2.13; O13 0.52 2.75 3.00; Rh(s) 1.73 -0.65 0.20; Rh(s) 0.34 1.74 0.18; Rh(s) -1.05 -0.66 -0.02"}}, "run_times": ["a search for a fragment's poses with the learned potential PET-MAD (77 atoms): 1,433 s on 16 vCPUs (AMD EPYC).", "a search for a step's saddles with the learned potential PET-MAD (77 atoms): 1,090 s on 16 vCPUs (AMD EPYC).", "rev-vdW-DF2 search for a saddle and its ends in our DFT code, with the learned potential PET-MAD choosing the steps, 4 runs (77 atoms): 371 to 1,330 s each on 16 vCPUs (AMD EPYC).", "rev-vdW-DF2 relaxation of a slab in our DFT code (64 atoms): 27 s on 16 vCPUs (AMD EPYC).", "rev-vdW-DF2 single point on a slab in our DFT code, with a search for lower electronic states, 3 runs (64 to 77 atoms): 18 to 405 s each on 16 vCPUs (AMD EPYC).", "r²SCAN+rVV10 single point on a slab in our DFT code, with a search for lower electronic states, 2 runs (64 to 77 atoms): 101 to 193 s each on 16 vCPUs (AMD EPYC).", "optB88-vdW single point on a slab in our DFT code, with a search for lower electronic states, 2 runs (64 to 77 atoms): 40 to 93 s each on 16 vCPUs (AMD EPYC).", "RPBE single point on a slab in our DFT code, with a search for lower electronic states, 2 runs (64 to 77 atoms): 29 to 84 s each on 16 vCPUs (AMD EPYC).", "searches for saddles and their ends with a learned potential, and not DFT (77 atoms): 20 s on one shared H100.", "rev-vdW-DF2 force constants of an adsorbate by finite differences in our DFT code, 3 runs (77 atoms): 487 to 762 s each on 16 vCPUs (AMD EPYC)."]}